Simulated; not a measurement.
{"film": "amorphous silicon oxycarbide with 9% C and no H", "gas": "H₂O", "bond": "Si–O", "reaction": "Si–O + H₂O → Si–OH + H–O", "method": "Plane-wave PAW DFT in VASP 6.6.1, at Γ, in fixed periodic cells with one molecule and no spin. The learned potential PET-MAD, with D3(BJ), proposed paths from each bond's roomiest sides, chose the bonds that DFT repeats, and chose the optimiser's steps. r²SCAN+rVV10 converged every minimum and saddle on its own forces at 400 eV, and relaxed down both sides of each saddle. Vibrations, and the energies that an outcome or a doubt quotes, are also at those settings. The other energies are single points at those structures, at 600 eV and with harder PAW datasets for most non-metals, in r²SCAN+rVV10, r²SCAN, rev-vdW-DF2 and PBE0-D3(BJ), of which the last three may prefer other structures. The top and the products were also tried as a triplet and with opposed spins, in r²SCAN+rVV10.", "cells": "The film is modelled by 5 periodic cells, with no surface, which were chosen from 12 for a low energy and a wide gap. Each was built from chosen groups, with no dangling bond, by Wooten, Winer and Weaire's bond switching on our own rough springs, at a chosen 2.3 g/cm³, so its chemistry is assumed, and a deposited film has more defects. The learned potential PET-MAD-S 1.6 then relaxed each, with or without a brief anneal, and kept whichever of 50 or more local disturbances lowered it, and r²SCAN+rVV10 relaxed it to zero stress. This record uses 3 of them, with their atoms relaxed again in VASP.", "atoms_in_a_cell": {"Si": 42, "C": 10, "O": 64}, "check_against_measurements": "These reactions missed our check against the literature, which is thin, and covers only H₂O and H₂ at Si–O, Ge–O, Si–Si and Si–N. With zero-point energies, r²SCAN+rVV10's lowest energies of reaction were 0.5 to 1.6 eV under four measured enthalpies, in silica, a sodium silicate and amorphous silicon, with one sign right. That mean error of 1.1 eV, or 530% of their size, misses both our first mark of 35% and the looser 0.3 eV that replaced it. Looking afterwards, we found each measured value between our lowest and typical ones, so these quickly made cells' most strained bonds are probably weaker than those that such measurements see. Only two of three measured orders were right, as H₂ came out harder to free from silicon than from its nitride. Two barriers met their mark of 25% on average, which says little: H₂'s release from silicon was 36% too high, and SiO₂'s typical barrier for H₂O matched a value that a model only extrapolates from the growth of cracks.", "known_errors": "In 14 such reactions of small molecules, all four functionals put the top too low against CCSD(T), by 0.16 to 0.23 eV on average (12 to 18%). So their agreement doesn't bound the error, and a rate may be 10³ to 10⁴ times too high at 25 °C, though tunnelling would raise the true one. Their energies of reaction were 0.03 to 0.05 eV off (4 to 8%). At 26 bonds in films, none of them a sulphide or selenide, our second DFT code agreed in r²SCAN+rVV10 to about 0.01 eV (1 to 2%). So did a 2×2×2 mesh, but for In₂O₃ and silicon's Si–Si, where it was 0.05 to 0.08 eV higher (3 to 13%). The search can miss the molecule's lowest pose near a bond, which leaves a barrier too low. The rest is by the learned potential. In a cell twice as wide, tops moved by 0.05 eV on average (3%) and products by 0.08 eV (13%), mostly down. The choice of random bonds leaves a typical value unsure by about 0.2 eV (11% of a top, and 27% of an energy of reaction), and a lowest value depends on these cells' few most strained bonds. In eight cases of silicon's compounds with no metal, a search with twice the effort moved no lowest or median top or energy of reaction by over 0.07 eV (7% of their mean size).", "definitions": "The molecule H–Y splits across one of the film's bonds M–X, to give M–Y and X–H. Here M is Si, X is O, and Y is the molecule's O. Energies over the free gas include the strain of making room in a cell of fixed volume, which a surface would spare, and which can outweigh the bonds' own energies in a dense film or for a large molecule. The molecule reacts alone, inside the film. A second molecule, a surface, a charge or a radical can lower the barrier greatly. Other reactions, as where H goes to an atom that isn't bonded to M, weren't searched, and may be easier or end lower. These products too may lie lower once they have moved further apart. The top is the path's highest saddle, and the barrier counts from the lowest minimum found before it, which is usually the intact molecule near the bond or bound to M. Its way through the film to that minimum isn't included, and may be the slower step. The potential also proposed other forms of the molecule and of the products near the path's two ends, and the ways between those and the path weren't followed. The energy of reaction is that of the products' lowest form found. Where the film relaxed lower once the gas was taken away, energies count from that. Rates are for one bond, by harmonic transition-state theory, with no tunnelling or back reaction. Only the molecule, M, X and X's own H vibrate, none more softly than 60 cm⁻¹. A prefactor goes with the barrier as given, and so holds the zero-point term. The rate at 1 bar is the rate once there times the chance that a molecule is there, in equilibrium with an ideal gas, and free energies have each gas at 1 bar. The film needn't last at these temperatures.", "search": "The cells have 384 such bonds. The potential searched 24 at random, and 24 more whose tops or products were their cell's lowest in a quicker look at the rest. At the random ones it found a saddle at 22, other bonds reacting too or instead at 1 and products that didn't last at 1. Those counts aren't DFT's.", "summary_eV": {"the lowest top over the free gas": {"r²SCAN+rVV10": -0.21, "r²SCAN": -0.01, "rev-vdW-DF2": -0.04, "PBE0-D3(BJ)": -0.15}, "the barrier at the bond with the lowest top": {"r²SCAN+rVV10": 0.34, "r²SCAN": 0.36, "rev-vdW-DF2": 0.46, "PBE0-D3(BJ)": 0.33}, "the lowest energy of reaction": {"r²SCAN+rVV10": -1.63, "r²SCAN": -1.48, "rev-vdW-DF2": -1.18, "PBE0-D3(BJ)": -1.7}, "a typical top over the free gas": {"r²SCAN+rVV10": 1.48, "r²SCAN": 1.71, "rev-vdW-DF2": 1.5, "PBE0-D3(BJ)": 1.6, "note": "It's over 3 bonds. M and X stay bonded at 2 of them."}, "a typical barrier": {"r²SCAN+rVV10": 1.56, "r²SCAN": 1.57, "rev-vdW-DF2": 1.47, "PBE0-D3(BJ)": 1.56, "note": "It's over 3 bonds. M and X stay bonded at 2 of them."}, "a typical energy of reaction": {"r²SCAN+rVV10": 0.4, "r²SCAN": 0.61, "rev-vdW-DF2": 0.5, "PBE0-D3(BJ)": 0.47, "note": "It's over 3 bonds. M and X stay bonded at 2 of them."}}, "methods_agree_on": {"the sign of the lowest energy of reaction": true, "the sign of a typical energy of reaction": true, "the order of the bonds' tops": true, "the order of their energies of reaction": true}, "bonds": [{"cell": 1, "atoms_M_and_X": [1, 71], "chosen_for": "a low top and low products", "outcome": "The path has one saddle. The barrier counts from another minimum of the molecule's, which lies 0.09 eV under the path's start.", "over_the_free_gas_and_the_bare_film_eV": {"before the top": {"r²SCAN+rVV10": -0.55, "r²SCAN": -0.37, "rev-vdW-DF2": -0.5, "PBE0-D3(BJ)": -0.48}, "top": {"r²SCAN+rVV10": -0.21, "r²SCAN": -0.01, "rev-vdW-DF2": -0.04, "PBE0-D3(BJ)": -0.15}, "products": {"r²SCAN+rVV10": -1.61, "r²SCAN": -1.43, "rev-vdW-DF2": -1.18, "PBE0-D3(BJ)": -1.66}}, "barrier_eV": {"r²SCAN+rVV10": 0.34, "r²SCAN": 0.36, "rev-vdW-DF2": 0.46, "PBE0-D3(BJ)": 0.33}, "r²SCAN+rVV10": {"zero-point_energies_to_add_eV": {"before the top": 0.06, "top": 0.02, "products": 0.12}, "top's_imaginary_wavenumber_with_the_rest_of_the_film_held_per_cm": 465, "bare_film": {"M's_neighbours_Å": "O 1.64, O 1.64, O 1.68, C 1.89", "X's_neighbours_Å": "Si 1.68, Si 1.70", "angles_at_X_from_M_degrees": [125], "distances_Å": {"M–X": 1.68}, "Bader_charges": {"M": 3.14, "X": -1.61}, "gap_at_Γ_eV": {"r²SCAN+rVV10": 5.45, "PBE0-D3(BJ)": 7.16}}, "before the top": {"distances_Å": {"M–X": 1.7, "M–Y": 3.42, "Y–H": 0.97, "X–H": 3.7}, "Bader_charges": {"M": 3.14, "X": -1.62, "Y": -1.22, "H": 0.62}, "Y's_neighbours_Å": "H 0.97, H 0.97", "gap_at_Γ_eV": {"r²SCAN+rVV10": 5.4, "PBE0-D3(BJ)": 7.12}}, "top": {"distances_Å": {"M–X": 2.08, "M–Y": 1.78, "Y–H": 1.09, "X–H": 1.35}, "Bader_charges": {"M": 3.11, "X": -1.55, "Y": -1.38, "H": 0.68}, "gap_at_Γ_eV": {"r²SCAN+rVV10": 5.59, "PBE0-D3(BJ)": 7.31}}, "products": {"distances_Å": {"M–X": 3.55, "M–Y": 1.63, "Y–H": 1.68, "X–H": 0.98}, "Bader_charges": {"M": 3.14, "X": -1.48, "Y": -1.47, "H": 0.66}, "Y's_neighbours_Å": "H 0.98, Si 1.63", "gap_at_Γ_eV": {"r²SCAN+rVV10": 5.67, "PBE0-D3(BJ)": 7.41}}, "atoms_about_M_at_the_top_Å": "Si(M) 0.00 0.00 0.00; O 0.40 -1.26 0.98; O -1.62 -0.30 -0.20; O(Y) 0.33 -0.46 -1.69; C -0.20 1.58 1.06; O(X) 1.91 0.60 -0.59; H(H) 1.30 0.03 -1.66; H -0.30 -0.18 -2.38; Si -0.50 -1.75 2.25; Si 1.39 1.77 2.07; O 2.52 0.60 1.80; Si 3.26 0.55 0.33; O 0.28 1.65 -3.73; O 4.23 -0.71 -0.04", "rates": {"25 °C": {"log10_prefactor_per_s": 12.0, "log10_rate_once_there_per_s": 6.2, "log10_rate_at_1_bar_per_s": 6.2, "its_range_over_the_methods": [4.1, 6.4], "free_energy_of_reaction_eV": -1.04}, "400 °C": {"log10_prefactor_per_s": 11.3, "log10_rate_once_there_per_s": 8.7, "log10_rate_at_1_bar_per_s": 6.3, "its_range_over_the_methods": [4.8, 6.3], "free_energy_of_reaction_eV": -0.42}, "900 °C": {"log10_prefactor_per_s": 11.0, "log10_rate_once_there_per_s": 9.5, "log10_rate_at_1_bar_per_s": 5.9, "its_range_over_the_methods": [5.0, 5.9], "free_energy_of_reaction_eV": 0.36}}}}, {"cell": 1, "atoms_M_and_X": [25, 83], "chosen_for": "being typical", "outcome": "The path has one saddle. M and X stay bonded in the products.", "over_the_free_gas_and_the_bare_film_eV": {"before the top": {"r²SCAN+rVV10": -0.2, "r²SCAN": 0.05, "rev-vdW-DF2": -0.03, "PBE0-D3(BJ)": -0.03}, "top": {"r²SCAN+rVV10": 1.24, "r²SCAN": 1.47, "rev-vdW-DF2": 1.29, "PBE0-D3(BJ)": 1.36}, "products": {"r²SCAN+rVV10": 0.55, "r²SCAN": 0.78, "rev-vdW-DF2": 0.63, "PBE0-D3(BJ)": 0.65}}, "barrier_eV": {"r²SCAN+rVV10": 1.44, "r²SCAN": 1.42, "rev-vdW-DF2": 1.32, "PBE0-D3(BJ)": 1.4}, "r²SCAN+rVV10": {"zero-point_energies_to_add_eV": {"before the top": 0.12, "top": 0.0, "products": 0.12}, "top's_imaginary_wavenumber_with_the_rest_of_the_film_held_per_cm": 780, "bare_film": {"M's_neighbours_Å": "O 1.61, O 1.63, O 1.64, O 1.65", "X's_neighbours_Å": "Si 1.63, Si 1.63", "angles_at_X_from_M_degrees": [134], "distances_Å": {"M–X": 1.63}, "Bader_charges": {"M": 3.26, "X": -1.63}, "gap_at_Γ_eV": {"r²SCAN+rVV10": 5.45, "PBE0-D3(BJ)": 7.16}}, "before the top": {"distances_Å": {"M–X": 1.64, "M–Y": 3.03, "Y–H": 0.97, "X–H": 2.14}, "Bader_charges": {"M": 3.26, "X": -1.64, "Y": -1.28, "H": 0.65}, "Y's_neighbours_Å": "H 0.96, H 0.97", "gap_at_Γ_eV": {"r²SCAN+rVV10": 5.48, "PBE0-D3(BJ)": 7.17}}, "top": {"distances_Å": {"M–X": 1.89, "M–Y": 1.82, "Y–H": 1.26, "X–H": 1.16}, "Bader_charges": {"M": 3.25, "X": -1.55, "Y": -1.38, "H": 0.65}, "gap_at_Γ_eV": {"r²SCAN+rVV10": 5.48, "PBE0-D3(BJ)": 7.19}}, "products": {"distances_Å": {"M–X": 2.06, "M–Y": 1.66, "Y–H": 2.44, "X–H": 0.98}, "Bader_charges": {"M": 3.26, "X": -1.51, "Y": -1.44, "H": 0.69}, "Y's_neighbours_Å": "H 0.97, Si 1.66", "gap_at_Γ_eV": {"r²SCAN+rVV10": 5.51, "PBE0-D3(BJ)": 7.22}}, "atoms_about_M_at_the_top_Å": "Si(M) 0.00 0.00 0.00; O -1.49 0.08 -0.71; O 0.89 -0.80 -1.14; O 0.23 1.65 0.15; O(Y) -0.53 -1.43 0.99; O(X) 1.23 -0.21 1.42; H(H) 0.54 -1.14 1.58; H -1.35 -1.40 1.50; Si -2.41 -1.14 -1.18; Si 1.38 0.69 2.78; O 3.21 -1.16 -0.10; O -0.10 1.13 3.33; C 2.03 2.41 2.29; O 1.88 -2.75 2.41; O -2.53 -3.57 0.96; C 1.95 -0.45 4.14; O -1.09 -3.19 3.24", "rates": {"25 °C": {"log10_prefactor_per_s": 14.6, "log10_rate_once_there_per_s": -9.8, "log10_rate_at_1_bar_per_s": -15.7, "its_range_over_the_methods": [-19.5, -15.7], "free_energy_of_reaction_eV": 1.12}, "400 °C": {"log10_prefactor_per_s": 13.5, "log10_rate_once_there_per_s": 2.7, "log10_rate_at_1_bar_per_s": -4.3, "its_range_over_the_methods": [-6.0, -4.3], "free_energy_of_reaction_eV": 1.74}, "900 °C": {"log10_prefactor_per_s": 13.1, "log10_rate_once_there_per_s": 6.9, "log10_rate_at_1_bar_per_s": -0.2, "its_range_over_the_methods": [-1.1, -0.2], "free_energy_of_reaction_eV": 2.52}}}}, {"cell": 1, "atoms_M_and_X": [42, 68], "chosen_for": "being typical", "outcome": "The path has 3 saddles. The molecule rests on another atom than M, and the barrier includes its move from there, where it may split more easily. With the rest of the film held, the reacting atoms have no unstable vibration at the top, so their softest stands in for it, and any rate is rougher.", "over_the_free_gas_and_the_bare_film_eV": {"before the top": {"r²SCAN+rVV10": 0.43, "r²SCAN": 0.68, "rev-vdW-DF2": 0.52, "PBE0-D3(BJ)": 0.54}, "top": {"r²SCAN+rVV10": 1.92, "r²SCAN": 2.18, "rev-vdW-DF2": 1.88, "PBE0-D3(BJ)": 2.04}, "products": {"r²SCAN+rVV10": 0.34, "r²SCAN": 0.55, "rev-vdW-DF2": 0.42, "PBE0-D3(BJ)": 0.37}}, "barrier_eV": {"r²SCAN+rVV10": 1.49, "r²SCAN": 1.5, "rev-vdW-DF2": 1.36, "PBE0-D3(BJ)": 1.51}, "r²SCAN+rVV10": {"zero-point_energies_to_add_eV": {"before the top": 0.16, "top": 0.11, "products": 0.12}, "each_step's_start,_saddle_and_end_over_the_path's_start,_at_the_search's_settings,_eV": [[0.0, 1.51, 0.77], [0.77, 1.15, 0.78], [0.78, 0.86, -0.1]], "bare_film": {"M's_neighbours_Å": "O 1.63, O 1.65, O 1.68, C 2.03", "X's_neighbours_Å": "Si 1.63, Si 1.63", "angles_at_X_from_M_degrees": [139], "distances_Å": {"M–X": 1.63}, "Bader_charges": {"M": 3.07, "X": -1.63}, "gap_at_Γ_eV": {"r²SCAN+rVV10": 5.45, "PBE0-D3(BJ)": 7.16}}, "before the top": {"distances_Å": {"M–X": 1.66, "M–Y": 3.64, "Y–H": 0.98, "X–H": 1.74}, "Bader_charges": {"M": 3.06, "X": -1.63, "Y": -1.37, "H": 0.66}, "Y's_neighbours_Å": "H 0.98, H 0.99, Si 1.94", "other_bonds_changed": {"made": {"Si–O(Y)": 1}}, "gap_at_Γ_eV": {"r²SCAN+rVV10": 5.34, "PBE0-D3(BJ)": 7.07}}, "top": {"distances_Å": {"M–X": 1.72, "M–Y": 3.86, "Y–H": 2.11, "X–H": 1.0}, "Bader_charges": {"M": 3.04, "X": -1.54, "Y": -1.45, "H": 0.68}, "other_bonds_changed": {"made": {"Si–O(Y)": 1}}, "gap_at_Γ_eV": {"r²SCAN+rVV10": 5.2, "PBE0-D3(BJ)": 6.97}}, "products": {"distances_Å": {"M–X": 3.21, "M–Y": 1.72, "Y–H": 3.1, "X–H": 0.97}, "Bader_charges": {"M": 3.06, "X": -1.47, "Y": -1.56, "H": 0.65}, "Y's_neighbours_Å": "H 1.02, Si 1.72, Si 1.78", "other_bonds_changed": {"made": {"Si–O(Y)": 1, "Si–O(X)": 1}}, "gap_at_Γ_eV": {"r²SCAN+rVV10": 5.11, "PBE0-D3(BJ)": 6.86}}, "atoms_about_M_at_the_top_Å": "Si(M) 0.00 0.00 0.00; O -0.04 -1.09 -1.23; O -1.53 0.22 0.56; O(X) 0.27 1.55 -0.69; C 1.68 -0.48 1.01; H(H) 1.23 1.48 -0.97; O -0.38 -1.62 2.18; Si 0.99 -2.25 1.51; O 2.61 0.82 -1.28; Si 3.28 -0.14 -0.08; C -1.34 2.93 0.99; Si -0.18 3.36 -0.43; O(Y) 2.02 3.29 -0.22; O 1.39 1.10 -3.56; H 2.85 2.80 -0.29; Si 2.75 1.48 -2.77; O -0.65 3.63 -1.96; O 1.21 3.55 2.24; O 0.40 4.79 0.11; Si 1.84 4.48 1.02; O 2.83 3.10 -2.84; O 3.53 4.42 1.35; O 4.91 3.57 -0.63", "rates": {"25 °C": {"log10_prefactor_per_s": 13.6, "log10_rate_once_there_per_s": -11.6, "log10_rate_at_1_bar_per_s": -29.4, "its_range_over_the_methods": [-33.9, -28.6], "free_energy_of_reaction_eV": 0.93}, "400 °C": {"log10_prefactor_per_s": 13.3, "log10_rate_once_there_per_s": 2.2, "log10_rate_at_1_bar_per_s": -10.7, "its_range_over_the_methods": [-12.7, -10.4], "free_energy_of_reaction_eV": 1.59}, "900 °C": {"log10_prefactor_per_s": 13.3, "log10_rate_once_there_per_s": 6.9, "log10_rate_at_1_bar_per_s": -4.2, "its_range_over_the_methods": [-5.3, -4.0], "free_energy_of_reaction_eV": 2.43}}}}, {"cell": 2, "atoms_M_and_X": [17, 99], "chosen_for": "being typical", "outcome": "The path has one saddle. The barrier counts from another minimum of the molecule's, which lies 0.15 eV under the path's start. The products' lowest form is 0.47 eV under the path's own end. M and X stay bonded in the products.", "over_the_free_gas_and_the_bare_film_eV": {"before the top": {"r²SCAN+rVV10": -0.47, "r²SCAN": -0.32, "rev-vdW-DF2": -0.4, "PBE0-D3(BJ)": -0.4}, "top": {"r²SCAN+rVV10": 1.29, "r²SCAN": 1.47, "rev-vdW-DF2": 1.35, "PBE0-D3(BJ)": 1.39}, "products": {"r²SCAN+rVV10": 0.32, "r²SCAN": 0.51, "rev-vdW-DF2": 0.44, "PBE0-D3(BJ)": 0.4}}, "barrier_eV": {"r²SCAN+rVV10": 1.76, "r²SCAN": 1.79, "rev-vdW-DF2": 1.75, "PBE0-D3(BJ)": 1.79}, "r²SCAN+rVV10": {"zero-point_energies_to_add_eV": {"before the top": 0.06, "top": -0.01, "products": 0.11}, "top's_imaginary_wavenumber_with_the_rest_of_the_film_held_per_cm": 785, "bare_film": {"M's_neighbours_Å": "O 1.60, O 1.61, O 1.62, O 1.63", "X's_neighbours_Å": "Si 1.61, Si 1.61", "angles_at_X_from_M_degrees": [129], "distances_Å": {"M–X": 1.61}, "Bader_charges": {"M": 3.27, "X": -1.63}, "gap_at_Γ_eV": {"r²SCAN+rVV10": 5.29, "PBE0-D3(BJ)": 6.84}}, "before the top": {"distances_Å": {"M–X": 1.62, "M–Y": 6.51, "Y–H": 0.97, "X–H": 5.75}, "Bader_charges": {"M": 3.27, "X": -1.63, "Y": -1.23, "H": 0.62}, "Y's_neighbours_Å": "H 0.97, H 0.97", "gap_at_Γ_eV": {"r²SCAN+rVV10": 5.3, "PBE0-D3(BJ)": 6.85}}, "top": {"distances_Å": {"M–X": 1.87, "M–Y": 1.8, "Y–H": 1.23, "X–H": 1.18}, "Bader_charges": {"M": 3.27, "X": -1.53, "Y": -1.38, "H": 0.65}, "gap_at_Γ_eV": {"r²SCAN+rVV10": 5.28, "PBE0-D3(BJ)": 6.84}}, "products": {"distances_Å": {"M–X": 2.04, "M–Y": 1.64, "Y–H": 3.32, "X–H": 0.99}, "Bader_charges": {"M": 3.27, "X": -1.53, "Y": -1.45, "H": 0.69}, "Y's_neighbours_Å": "H 0.96, Si 1.64", "gap_at_Γ_eV": {"r²SCAN+rVV10": 5.27, "PBE0-D3(BJ)": 6.82}}, "atoms_about_M_at_the_top_Å": "Si(M) 0.00 0.00 0.00; O 1.39 0.08 0.82; O -1.06 -1.11 0.59; O -0.87 1.35 0.45; O(Y) 0.27 0.76 -1.61; O(X) 0.70 -1.33 -1.12; H(H) 0.68 -0.38 -1.83; H -0.45 1.15 -2.12; Si -0.57 2.90 0.20; Si -0.18 -2.47 -1.86; O -1.53 -2.94 -1.10; O 2.82 -2.37 0.37; O -0.52 -1.72 -3.25; O 3.56 -0.50 -1.52; O 2.55 1.31 -3.17; O 0.75 -3.74 -2.08", "rates": {"25 °C": {"log10_prefactor_per_s": 12.7, "log10_rate_once_there_per_s": -17.0, "log10_rate_at_1_bar_per_s": -17.1, "its_range_over_the_methods": [-19.6, -17.1], "free_energy_of_reaction_eV": 0.88}, "400 °C": {"log10_prefactor_per_s": 11.7, "log10_rate_once_there_per_s": -1.4, "log10_rate_at_1_bar_per_s": -4.6, "its_range_over_the_methods": [-6.0, -4.6], "free_energy_of_reaction_eV": 1.5}, "900 °C": {"log10_prefactor_per_s": 11.4, "log10_rate_once_there_per_s": 3.8, "log10_rate_at_1_bar_per_s": -0.3, "its_range_over_the_methods": [-1.2, -0.3], "free_energy_of_reaction_eV": 2.28}}}}, {"cell": 3, "atoms_M_and_X": [2, 70], "chosen_for": "a low top", "outcome": "The path has one saddle. The barrier counts from another minimum of the molecule's, which lies 0.21 eV under the path's start. The molecule rests on another atom than M, and the barrier includes its move from there, where it may split more easily. The products' lowest form is 0.10 eV under the path's own end.", "over_the_free_gas_and_the_bare_film_eV": {"before the top": {"r²SCAN+rVV10": -0.85, "r²SCAN": -0.67, "rev-vdW-DF2": -0.77, "PBE0-D3(BJ)": -0.75}, "top": {"r²SCAN+rVV10": -0.16, "r²SCAN": -0.01, "rev-vdW-DF2": -0.03, "PBE0-D3(BJ)": -0.12}, "products": {"r²SCAN+rVV10": -1.63, "r²SCAN": -1.48, "rev-vdW-DF2": -1.18, "PBE0-D3(BJ)": -1.7}}, "barrier_eV": {"r²SCAN+rVV10": 0.69, "r²SCAN": 0.67, "rev-vdW-DF2": 0.74, "PBE0-D3(BJ)": 0.63}, "r²SCAN+rVV10": {"zero-point_energies_to_add_eV": {"before the top": 0.12, "top": 0.01, "products": 0.12}, "top's_imaginary_wavenumber_with_the_rest_of_the_film_held_per_cm": 771, "bare_film": {"M's_neighbours_Å": "O 1.62, O 1.64, O 1.67, O 1.67", "X's_neighbours_Å": "Si 1.67, Si 1.67", "angles_at_X_from_M_degrees": [133], "distances_Å": {"M–X": 1.67}, "Bader_charges": {"M": 3.26, "X": -1.61}, "gap_at_Γ_eV": {"r²SCAN+rVV10": 5.06, "PBE0-D3(BJ)": 6.71}}, "before the top": {"distances_Å": {"M–X": 1.67, "M–Y": 5.48, "Y–H": 0.97, "X–H": 4.54}, "Bader_charges": {"M": 3.26, "X": -1.61, "Y": -1.32, "H": 0.67}, "Y's_neighbours_Å": "H 0.97, H 0.98, Si 1.96", "other_bonds_changed": {"made": {"Si–O(Y)": 1}}, "gap_at_Γ_eV": {"r²SCAN+rVV10": 4.7, "PBE0-D3(BJ)": 6.34}}, "top": {"distances_Å": {"M–X": 2.03, "M–Y": 1.78, "Y–H": 1.13, "X–H": 1.31}, "Bader_charges": {"M": 3.26, "X": -1.53, "Y": -1.38, "H": 0.66}, "gap_at_Γ_eV": {"r²SCAN+rVV10": 5.08, "PBE0-D3(BJ)": 6.78}}, "products": {"distances_Å": {"M–X": 3.22, "M–Y": 1.6, "Y–H": 3.4, "X–H": 0.97}, "Bader_charges": {"M": 3.25, "X": -1.46, "Y": -1.47, "H": 0.67}, "Y's_neighbours_Å": "H 0.97, Si 1.60", "gap_at_Γ_eV": {"r²SCAN+rVV10": 5.12, "PBE0-D3(BJ)": 6.84}}, "atoms_about_M_at_the_top_Å": "Si(M) 0.00 0.00 0.00; O 0.17 -1.25 1.04; O -1.46 -0.10 -0.77; O -0.19 1.23 1.15; O(Y) 0.95 1.11 -1.03; O(X) 1.15 -1.06 -1.28; H(H) 1.26 0.20 -1.62; H 0.46 1.88 -1.37; Si -2.51 1.10 -1.09; O -1.61 2.45 -1.06; Si 2.43 -2.04 -0.98; O 2.82 -1.77 0.56; O 2.15 -3.62 -1.11; O 3.71 -1.68 -1.94", "rates": {"25 °C": {"log10_prefactor_per_s": 14.3, "log10_rate_once_there_per_s": 2.7, "log10_rate_at_1_bar_per_s": 2.7, "its_range_over_the_methods": [1.8, 3.6], "free_energy_of_reaction_eV": -1.06}, "400 °C": {"log10_prefactor_per_s": 13.3, "log10_rate_once_there_per_s": 8.2, "log10_rate_at_1_bar_per_s": 6.1, "its_range_over_the_methods": [4.9, 6.1], "free_energy_of_reaction_eV": -0.44}, "900 °C": {"log10_prefactor_per_s": 13.0, "log10_rate_once_there_per_s": 10.0, "log10_rate_at_1_bar_per_s": 5.7, "its_range_over_the_methods": [5.0, 5.7], "free_energy_of_reaction_eV": 0.34}}}}], "run_times": ["r²SCAN+rVV10 relaxation of the film alone, in VASP, 3 runs (116 atoms): 166 to 203 s each on 16 vCPUs (Intel Xeon).", "a search for the reaction's paths with the learned potential PET-MAD and D3(BJ), 3 runs (119 atoms): 5,143 to 6,231 s each on 8 vCPUs (AMD EPYC).", "r²SCAN+rVV10 search for the saddle and its two sides, in VASP, with the learned potential PET-MAD choosing the steps, 5 runs (119 atoms): 1,415 to 6,396 s each on 16 vCPUs (AMD EPYC, Intel Xeon).", "r²SCAN+rVV10 relaxation of the products, in VASP, with the learned potential PET-MAD choosing the steps, 5 runs (119 atoms): 141 to 1,111 s each on 16 vCPUs (AMD EPYC, Intel Xeon).", "single points in r²SCAN+rVV10, then rev-vdW-DF2, then r²SCAN, then PBE0-D3(BJ), in VASP, 19 runs (3 to 119 atoms): 158 to 2,057 s each on 16 vCPUs (AMD EPYC, Intel Xeon).", "r²SCAN+rVV10 vibrations of the reacting atoms, by finite differences, in VASP, 20 runs (116 to 119 atoms): 658 to 2,584 s each on 16 vCPUs (AMD EPYC, Intel Xeon).", "r²SCAN+rVV10 single points with no spin, opposed spins and as a triplet, in VASP, 10 runs (119 atoms): 409 to 1,003 s each on 16 vCPUs (AMD EPYC, Intel Xeon).", "r²SCAN+rVV10 relaxation of the film once the gas is taken out, in VASP, with the learned potential PET-MAD choosing the steps, 5 runs (116 atoms): 230 to 542 s each on 16 vCPUs (AMD EPYC).", "r²SCAN+rVV10 relaxation and vibrations of the free gas, in VASP (3 atoms): 507 s on 16 vCPUs (Intel Xeon)."]}